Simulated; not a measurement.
{"reaction": "SF → S + F", "what": "Loss of F from sulfur monofluoride as a radical, in the gas", "about": "Each species is calculated as one uncharged molecule in vacuum, in its lowest form found, whatever its form in a real solid, liquid or vapour. Molecules are chosen to fill series, and some have never been made.", "series": ["Loss of F from MF as a radical, in the gas", "Loss of X from SX as a radical, in the gas", "Loss of F from SFₙ as a radical, in the gas"], "method": {"program": "The DFT code, in Gaussian basis sets, with all electrons and scalar relativity (X2C).", "structures": "Shapes, conformers and spins were searched with the learned potential OrbMol-v2. The lowest few of each spin were then relaxed in PBE0-D3(BJ), which also gave the harmonic vibrations. That used x2c-TZVPPall on C and H, and the energies' basis on other atoms.", "energies": "Single points on those structures, each with a search for lower electronic states, in x2c-TZVPPall (quadruple zeta from K on) with added diffuse functions, and with no counterpoise correction. Open shells are unrestricted, and so is a singlet where that lowers it. Each species has the spin that is lowest in ωB97M-V, which is the main method. ωB97M(2) is a double hybrid.", "CCSD(T)": "On restricted Hartree–Fock orbitals, in x2c-TZVPPall, plus MP2's change on going to x2c-QZVPPall with added diffuse functions. Hf to Hg instead have cc-pwCVTZ-PP and cc-pwCVQZ-PP, with core potentials. The valence is correlated, with any shells just under it, and the rest is frozen. It isn't extrapolated to a complete basis.", "thermal_terms": "An ideal gas at 1 bar, of rigid rotors with PBE0-D3(BJ)'s unscaled harmonic vibrations. The entropy of modes under about 100 cm⁻¹ is damped by Grimme's formula. Only one conformer counts, so entropies and free energies of floppy molecules are rough. All the methods share these terms, and the spin–orbit shift.", "charges_and_bond_orders": "Intrinsic charges and spin populations come from the DFT code's own form of intrinsic atomic orbitals, and bond orders are Wiberg–Mayer indices in similar orbitals.", "spin_orbit_coupling": "Only degenerate radicals' first-order lowering is counted, from their PBE0 orbitals, or for a free atom from the DFT code's built-in PBE atom."}, "check_against_measurements": "This reaction counts as unchecked, as the check had too few cases like it. On 36 measured main-group bond enthalpies (nearly all to H, halogens or alkyls, and none of them to Ga or In), ωB97M-V is off by a mean of 10 kJ/mol (3.1%), and passes the marks that were set beforehand.", "check_of_the_search": "Of 139 random reactions that were searched again, with 2.5 times the effort and other random starts, 0 of 263 species and 2 of 32 saddles came out over 4 kJ/mol lower. The largest fall in a barrier was 41 kJ/mol (13%). The reaction enthalpies moved by a mean of 0.1 kJ/mol (0.04%). That leaves out 1 whose repeat hadn't ended.", "products_less_reactants": {"enthalpy_at_298_K_kJ_per_mol": {"ωB97M-V": 361.6, "PBE0-D3(BJ)": 350.9, "r²SCAN-D4": 358.6, "ωB97M(2)": 349.2, "CCSD(T)": 339.5}, "agreement": "The 5 values agree on its sign. They span 22 kJ/mol, or 6% of ωB97M-V's.", "its_parts_kJ_per_mol": {"ωB97M-V electronic energy": 364.7, "spin–orbit shift": -1.7, "PBE0-D3(BJ) zero-point energy": -5.1, "heating to 298 K": 3.7}, "PBE0-D3(BJ)_entropy_at_298_K_J_per_mol_K": 101, "ωB97M-V_Gibbs_energy_at_1_bar_kJ_per_mol": {"298 K": 331, "500 K": 310, "700 K": 289}, "D3(BJ)_dispersion's_part_of_PBE0's_value_kJ_per_mol": 1.0}, "the_broken_bond_in_PBE0-D3(BJ)": {"ligand": "F", "distances_Å": {"S–F": 1.596}, "bond_order": 0.93, "relaxed_force_constant_N_per_m": 518, "ligand's_intrinsic_charge_e": -0.4, "ligand's_Bader_charge_e": -0.64, "electronic_energy_to_part_the_unrelaxed_fragments_kJ_per_mol": 354, "their_relaxation_afterwards_kJ_per_mol": {"the rest": 0, "the ligand": 0}}, "ceilings_on_the_rate": {"method": "A rough ceiling, as no path was searched: the equilibrium constant, times the rate at which the two products would rejoin if every collision of hard spheres 5 Å across did so, and at most kT/h. A barrier to rejoining, a change of spin or the need to line up makes the real rate lower, perhaps by powers of ten. It's the forward rate alone, in the high-pressure limit, so a small molecule at a reactor's pressure can be far slower, and a surface far faster. The rates aren't checked against measurements, and an error of 10 kJ/mol changes one 8-fold at 300 °C. The methods share their entropies, whose error can be tenfold too, and isn't in the spread.", "200 °C": {"log10_of_the_rate_per_s": {"ωB97M-V": -24.5, "PBE0-D3(BJ)": -23.3, "r²SCAN-D4": -24.2, "ωB97M(2)": -23.2, "CCSD(T)": -22.1}, "spread_across_methods_in_powers_of_ten": 2.4, "in_ωB97M-V": {"set_by": "the products' parting", "ΔH_kJ_per_mol": 363, "log10_of_the_prefactor_of_exp(−ΔH/RT)_per_s": 15.6}}, "300 °C": {"log10_of_the_rate_per_s": {"ωB97M-V": -17.6, "PBE0-D3(BJ)": -16.6, "r²SCAN-D4": -17.3, "ωB97M(2)": -16.4, "CCSD(T)": -15.6}, "spread_across_methods_in_powers_of_ten": 2.0, "in_ωB97M-V": {"set_by": "the products' parting", "ΔH_kJ_per_mol": 364, "log10_of_the_prefactor_of_exp(−ΔH/RT)_per_s": 15.6}}, "400 °C": {"log10_of_the_rate_per_s": {"ωB97M-V": -12.7, "PBE0-D3(BJ)": -11.8, "r²SCAN-D4": -12.4, "ωB97M(2)": -11.7, "CCSD(T)": -11.0}, "spread_across_methods_in_powers_of_ten": 1.7, "in_ωB97M-V": {"set_by": "the products' parting", "ΔH_kJ_per_mol": 365, "log10_of_the_prefactor_of_exp(−ΔH/RT)_per_s": 15.7}}}, "species": [{"species": "SF", "name": "sulfur monofluoride", "formula": "FS", "spin": "doublet", "⟨S²⟩_in_ωB97M-V": 0.752, "starts_relaxed": {"by the learned potential": 8, "by DFT, until clearly higher": 1}, "in_PBE0-D3(BJ)": {"bonds_to_the_centre": [{"ligand": "F", "count": 1, "distances_Å": {"S–F": 1.596}, "bond_order": 0.93, "relaxed_force_constant_N_per_m": 518, "ligand's_intrinsic_charge_e": -0.4}], "centre's_charge_e": {"intrinsic": 0.4, "Bader": 0.64}, "centre's_intrinsic_spin_population": 0.91, "dipole_moment_D": 0.71, "highest_filled_level_eV": -7.27, "orbital_gap_eV": 2.9, "zero_point_energy_kJ_per_mol": 5.1, "entropy_at_298_K_J_per_mol_K": 225, "strongest_harmonic_infrared_bands_[cm⁻¹,km/mol]": [[858, 93]], "atoms_Å": "S 0.000 0.000 0.000; F -0.127 0.192 1.579"}}, {"species": "S", "name": "sulfur atom", "formula": "S", "spin": "triplet", "⟨S²⟩_in_ωB97M-V": 2.003, "spins_tried": ["singlet", "triplet"], "electronic_energies_of_other_low_spins_over_this_one_kJ_per_mol": {"broken-symmetry singlet (a mixture of spins, with ⟨S²⟩ = 1.01 in ωB97M-V)": {"ωB97M-V": 44.8, "PBE0-D3(BJ)": 38.7, "r²SCAN-D4": 33.2, "ωB97M(2)": 51.6}}, "in_PBE0-D3(BJ)": {"centre's_intrinsic_spin_population": 2.0, "dipole_moment_D": 0.0, "highest_filled_level_eV": -7.4, "orbital_gap_eV": 3.05, "zero_point_energy_kJ_per_mol": 0.0, "entropy_at_298_K_J_per_mol_K": 168, "atoms_Å": "S 0.000 0.000 0.000"}}, {"species": "F", "name": "fluorine atom", "formula": "F", "smiles": "[F]", "spin": "doublet", "⟨S²⟩_in_ωB97M-V": 0.752}], "run_times": ["search over shapes, conformers and spins, with the learned potential OrbMol-v2 (2 atoms): 10 s on 4 vCPUs (AMD EPYC).", "PBE0-D3(BJ) relaxations and vibrations, in the DFT code, 3 runs (1 to 2 atoms): 4 to 16 s each on 4 vCPUs (AMD EPYC).", "single points in four functionals, with PBE0's charges and bond orders, in the DFT code, 4 runs (1 to 2 atoms): 3 to 22 s each on 4 vCPUs (AMD EPYC).", "CCSD(T) in a triple-zeta basis, and MP2 in a quadruple-zeta one, in the DFT code, 3 runs (1 to 2 atoms): 4 to 8 s each on 4 vCPUs (AMD EPYC).", "PBE0-D3(BJ) single points of the two unrelaxed fragments, in the DFT code (1 atoms): 4 s on 4 vCPUs (AMD EPYC)."]}